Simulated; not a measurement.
{"formula": "NaLiThS3", "space_group": "P2_1/m", "property": "relaxed structure and formation energy", "method": {"name": "r²SCAN", "program": "our DFT code", "known_error": "On compounds other than oxides and halides in our tests, it missed measured formation enthalpies by 0.06 eV per atom and volumes by 1.6% on average. Its competing phases and elements may have used any of our builds. Put on one zero, their energies agreed within 0.13 meV per atom in nine of ten, but about one magnetic run in fifty ended in another state."}, "notes": ["The values with spin–orbit coupling rest on a further run, with no atom moved. All the others leave it out. In our tests on ThN and ThTe, the coupling raised the formation energy by 0.01 eV per atom in our DFT code, but by 0.06 and 0.03 in VASP.", "The hull is built from a list of measured and predicted phases of these elements, in the same method. Most of those were relaxed by a learned potential and then loosely by DFT, which in a few left the potential's cell as it was.", "In our tests the cohesive energies of Th to Cm missed by up to 1 eV per atom.", "A label such as S1 counts that element's sites, in the structure's order.", "The formation energy is relative to bcc Na, bcc Li, fcc Th and orthorhombic S₈.", "Our list of phases has no other structure of this formula, so none was compared.", "Thorium has no stable isotope, so this crystal is radioactive.", "The gap in r²SCAN is typically 20 to 30% too narrow, by our tests."], "caution": "Some of these results are doubtful; see the notes after them.", "structure": {"cell": {"a": 6.984, "b": 4.144, "c": 9.566, "beta": 91.3}, "sites": [["Na", "2e", 0.0857, 0.25, 0.1798], ["Li", "2e", 0.8083, 0.25, 0.4811], ["Th", "2e", 0.4071, 0.25, 0.8076], ["S", "2e", 0.0803, 0.25, 0.6591], ["S", "2e", 0.4362, 0.25, 0.3364], ["S", "2e", 0.7261, 0.25, 0.009]], "relaxed_in": "r²SCAN", "before_relaxation": {"source": "a calculated one from the Alexandria database", "space_group": "P2_1/m", "cell": {"a": 7.123, "b": 4.187, "c": 10.003, "beta": 97.63}, "sites": [["Na", "2e", 0.1184, 0.25, 0.1866], ["Li", "2e", 0.8392, 0.25, 0.4456], ["Th", "2e", 0.3801, 0.25, 0.8184], ["S", "2e", 0.0409, 0.25, 0.6655], ["S", "2e", 0.5003, 0.25, 0.3225], ["S", "2e", 0.7261, 0.25, 0.0065]]}}, "values": {"formation_energy_eV_per_atom": -1.869, "energy_above_hull_meV_per_atom": 47, "cohesive_energy_eV_per_atom": 4.78, "band_gap_eV": 2.79, "gap_is_direct": true, "least_direct_gap_eV": 2.79, "density_g_per_cm3": 4.3, "volume_Å3_per_atom": 23.06, "magnetic_order": "none", "formation_energy_with_spin_orbit_eV_per_atom": -1.869, "band_gap_with_spin_orbit_eV": 2.78, "least_direct_gap_with_spin_orbit_eV": 2.78, "dimensions_of_bonding": 3, "is_polar": false, "nearest_neighbours_Å": {"Li–S": 2.52, "Th–S": 2.66, "Na–S": 2.84}, "neighbours": {"Na": "6 S (3 at 2.84, 1 at 2.96 and 2 at 3.06 Å) [NaS₆ octahedron, angles 85 to 94°]", "Li": "6 S (3 at 2.52 to 2.60 and 3 at 2.92 to 3.22 Å) [LiS₆ octahedron, uneven bonds, angles 77 to 106°]", "Th": "6 S at 2.66 to 2.91 Å [ThS₆ octahedron, angles 81 to 99°]", "S1": "3 Li (1 at 2.52 and 2 at 2.60 Å), 1 Th at 2.66 Å and 2 Na at 2.84 Å", "S2": "2 Th at 2.73 Å, 1 Na at 2.84 Å and 3 Li (1 at 2.92 and 2 at 3.22 Å)", "S3": "3 Th (2 at 2.88 and 1 at 2.91 Å) and 3 Na (1 at 2.96 and 2 at 3.06 Å)"}, "shortest_distances_of_other_pairs_Å": {"Li–Li": 3.4, "Na–Li": 3.51, "Li–Th": 3.74}, "lowest_mixture_of_other_formulas": [{"formula": "Na2ThS3", "space_group": "C2/m", "share_of_atoms": 0.5, "formation_energy_eV_per_atom": -1.919, "structure_is_by_analogy": true}, {"formula": "Li2S", "space_group": "Fm-3m", "share_of_atoms": 0.25, "formation_energy_eV_per_atom": -1.511, "structure_is_from": "the Materials Project"}, {"formula": "ThS2", "space_group": "Fm-3m", "share_of_atoms": 0.25, "formation_energy_eV_per_atom": -2.315, "structure_is_from": "Alexandria"}], "energy_above_that_mixture_meV_per_atom": 47}, "notes_on_the_results": {"notes": ["DFT reaches this structure both by itself and after a learned potential has taken the relaxation's first steps. No distortion of lower symmetry was looked for, except any that an order of spins or orbitals brings, so the crystal may be unstable against one.", "The crystal's relaxation moved far from the starting structure.", "Through its 6 S, Na shares edges with 4 Na, 3 Li and 5 Th, and corners with 3 Li and 3 Th. Through its 6 S, Li shares edges with 3 Na, 6 Li and 3 Th, and corners with 3 Na and 3 Th. Through its 6 S, Th shares edges with 5 Na, 3 Li and 4 Th, and corners with 3 Na and 3 Li.", "The ThS₂ in the mixture lies 13 meV per atom below a measured form, which is in space group Pnma (COD 7222862).", "No moments survive from a start with parallel spins.", "The band gap is direct, at Γ."]}, "run_times": {"relaxation_and_ground_state": ["The learned potential PET-MAD, first guess at the structure, which DFT may not use (12 atoms): 12 s on 4 vCPUs (Intel Xeon).", "Our DFT code, r²SCAN single point, 4 runs (12 atoms): from 11 s (24 k-points) to 22 s (144 k-points) on 4 vCPUs (Intel Xeon), summing to 66 s.", "Our DFT code, r²SCAN relaxation, 3 runs (12 atoms): from 10 s (24 k-points, 2 steps) to 19 s (24 k-points, 8 steps) on 4 vCPUs (Intel Xeon), summing to 47 s.", "Our DFT code, r²SCAN single point with band energies (12 atoms, 36 k-points, bands at 84 k-points): 6 s on 16 vCPUs (Intel Xeon).", "Our DFT code, r²SCAN single point with band energies (12 atoms, 36 k-points, bands at 6 k-points): 9 s on 4 vCPUs (Intel Xeon).", "Our DFT code, r²SCAN+SOC single point with band energies (12 atoms, 24 k-points, bands at 13 k-points): 8 s on 16 vCPUs (Intel Xeon).", "Together these used 13 vCPU-minutes."]}}